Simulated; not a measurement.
{"series": "Guests put into the same voids of amorphous Ru₇₀Ta₃₀, in which only the guest changes", "guest": "Zr", "host": "amorphous Ru₇₀Ta₃₀", "what": "One extra Zr atom, put in turn into each cell's roomiest void and the roomiest that lies 4.5 Å or more from that, and the lowest way that was found out of the place in which it comes to rest. That can be the site of a host atom, which it has pushed away. These are single hops, often uphill or with neighbours moving too, and not a path across the film.", "method": "Plane-wave PAW DFT in our DFT code, in neutral cells at the host's own lattice, with a Gaussian smearing of 0.1 eV and no vibrational terms. r²SCAN relaxed the atoms to about 0.025 eV/Å, and ran climbing-image elastic bands to 0.06, at the one k-point (¼, ¼, ¼) and without the program's default test that a top has only one unstable direction. Its energies are single points with a search for lower electronic states, on a shifted 2×2×2 mesh, with a smooth cutoff centred on 510 eV, and are extrapolated to no smearing. PBEsol and RPBE have the same structures, scaled to the host's volume in that functional, with no relaxation or search of their own, so a very low barrier can come out negative. They start from r²SCAN's state, or for a foreign guest from V to Ni afresh, with a moment on it.", "search": "The learned potential PET-MAD-S 1.6 let the guest fall, up to six times, to any lower state that it found within 2 Å or behind a barrier under 0.3 eV. It then pulled it in up to 16 directions until it rested in a well 2 Å or more away, and relaxed up to six of those paths. r²SCAN ran up to four of the lowest. From r²SCAN's start, another learned potential then made bands to up to 32 points around the guest, and r²SCAN ran up to three of the lowest. Where r²SCAN met a lower start, both searches proposed again from there, for up to six rounds in all. r²SCAN's lowest band from the last start that moves the guest 1.8 Å or more is given, with any that ends in a well preferred.", "definitions": "The solution energy is the cell's with the guest, less the host's and that of an atom of the guest's element. Where the host relaxed to a lower state once the guest was taken out, that state is the reference (host_settled_by_eV). The barrier is the path's top over its start, and the top over the element is the sum of those two. Any settling of the glass along the path counts in its top and end. An element's reference is its crystal, relaxed in each functional: hexagonal close-packed Zr. A rate is (kT/h) exp(−barrier/kT), with that prefactor assumed, for a guest that is already at the start. It ignores the hop back, and so is no rate of diffusion. Neighbours lie within 0.45 Å of the sum of the two covalent radii. Charges and volumes are Bader's, and are null where the program warned of unstable basins at or beside the guest, and for Be, whose charges proved erratic. Moments are Hirshfeld's, and in a host that is otherwise no magnet a small one on the cell alone may be an artefact. atoms_near lists those within 3.6 Å of the guest, by their x, y and z from it in Å. band is at the one k-point, and gives each image's distance of the guest from its start in Å, and its energy in eV. Of the other bands, an unfinished one was usually stopped as too high, so its top is no saddle, and one to no well ends under 0.05 eV below its top. band's_warnings are the program's own codes. estimated_change_at_a_relaxed_volume_eV comes from the pressures and the bulk modulus, and isn't included in any value.", "lab_check": "This missed its check. In 16 scored cases in glasses of metals alone, the main method's mean barrier was on average 48% from the measured activation energy of diffusion (Hahn et al., 1987; Dörner and Mehrer, 1991; Sharma et al., 1994; Faupel et al., 2003; Rigoni et al., 2024), and too low in all, where our mark was 20%. So these single hops' barriers and rates shouldn't be taken for those of long-range diffusion. Changes between guests in one glass were off by a mean of 0.18 eV, or 65% of their measured size, and 8 of the 8 over 0.3 eV had the right sign. Ag's mean barrier in CuZr was 32% over a doubtful measurement that we had set aside beforehand. No solution energy was checked.", "known_errors": "Sites differ, so in nitrides and carbides a case's mean solution energy has a standard error of about 0.24 eV (34% of its typical size), and its mean barrier one of 0.23 eV (18%). In other hosts those are 0.16 eV (26%) and 0.18 eV (16%). A missed path leaves a barrier too high, and a missed site leaves a solution energy too high and usually its barrier too low. A settling of the glass that no run exposed counts as binding, and leaves a solution energy too low. The later rounds of the search lowered the first round's top by over 0.1 eV in 161 of 791 voids. In 5% of hops the motion across the top is chiefly the host's, so the barrier of the guest's own step may differ. In 15 cases, a search twice as hard from another seed moved 90 solution energies by a mean of 0.24 eV (31% of their mean size): 22 down and 14 up by over 0.1 eV, and at worst by 2.0. It moved 88 barriers by a mean of 0.29 eV (22% of their mean size): 22 down and 24 up by over 0.1 eV, and at worst by 2.5. It moved those 15 cases' mean barriers by a mean of 0.16 eV (12% of their mean size). Going from the one k-point to the mesh moved 1309 barriers of voids and vacancies by a mean of 0.05 eV (5% of their mean size), and a 3×3×3 mesh then moved 16 voids' barriers by a mean of 0.02 eV (1% of their mean size). VASP's r²SCAN, on the same structures, differed from 23 barriers by a mean of 0.005 eV (0.5% of their mean size). The test of a top's order left 13 voids' barriers unchanged, 12 of them in metallic glasses. Three more, in trial cells of nitrides, gave no comparison, as the repeat found a lower start. No larger cell was tried.", "the_host": {"cells": "3 periodic cells with no surface, chosen from four or five for a low energy and no strong Bragg peak, though so small a cell can be partly ordered or demixed. Learned potentials quenched them from the melt (NEP89, under 1 GPa, at about 100 K/ps; PET-MAD-S 1.6 at about 60 K/ps). The learned PET-MAD-S 1.6 annealed each briefly and kept whichever of 460 or more local disturbances, swaps of unlike atoms among them, lowered it, and r²SCAN relaxed it to about zero stress. Such a glass can still settle further, and a deposited film can be more porous, less pure or crystalline.", "atoms_in_a_cell": {"Ru": 70, "Ta": 30}, "in_r²SCAN_without_spin": {"density_g_cm3": 13.65, "one_cell's_rough_bulk_modulus_GPa": 280, "states_at_the_Fermi_level_per_eV_and_atom": 0.82, "mean_Bader_charges_e": {"Ru": -0.55, "Ta": 1.28}}}, "over_the_voids": {"solution_energy_eV": {"count": 6, "r²SCAN's_range": [-1.68, 0.53], "r²SCAN's_standard_error": 0.32, "methods'_agreement_beyond_0.05_eV": {"on_each_member's_sign": {"agree": 5, "disagree": 0}, "on_each_pair's_order": {"agree": 15, "disagree": 0}}}, "barrier_eV": {"count": 6, "r²SCAN's_range": [3.18], "r²SCAN's_standard_error": 0.27, "methods'_agreement_beyond_0.05_eV": {"on_each_member's_sign": {"agree": 6, "disagree": 0}, "on_each_pair's_order": {"agree": 12, "too_close_to_tell": 2}}}, "top_over_the_element_eV": {"count": 6, "r²SCAN's_range": [2.64], "r²SCAN's_standard_error": 0.36, "methods'_agreement_beyond_0.05_eV": {"on_each_member's_sign": {"agree": 6, "disagree": 0}, "on_each_pair's_order": {"agree": 14, "disagree": 0}}}}, "voids": [{"cell": 1, "took_the_site_of_a_host_atom": "Ru", "solution_energy_eV": {"r²SCAN": 0.53, "PBEsol": 0.5, "RPBE": 0.41}, "barrier_eV": {"r²SCAN": 2.12, "PBEsol": 2.16, "RPBE": 2.0}, "top_over_the_element_eV": {"r²SCAN": 2.64, "PBEsol": 2.67, "RPBE": 2.4}, "end_over_start_eV": {"r²SCAN": 1.13, "PBEsol": 1.15, "RPBE": 1.01}, "log10_of_the_hop's_rate_per_s": {"100 °C": {"r²SCAN": -15.7, "PBEsol": -16.3, "RPBE": -14.1, "spread": 2.2}, "400 °C": {"r²SCAN": -2.7, "PBEsol": -3.1, "RPBE": -1.8, "spread": 1.3}}, "in_r²SCAN": {"start's_distance_from_the_void_Å": 1.6, "at_the_start": {"neighbours": {"Ru": {"count": 8, "shortest_Å": 2.62, "mean_Å": 2.8}, "Ta": {"count": 5, "shortest_Å": 2.98, "mean_Å": 3.09}}, "charge_e": 1.5, "volume_Å³": 12.5, "moment_μB": 0.0, "atoms_near": "Ru 1.87 1.79 0.44; Ru 2.18 -0.75 1.38; Ru -2.14 -0.68 -1.52; Ru 2.29 -0.30 -1.60; Ru -0.27 -1.44 2.42; Ru 0.83 -2.76 -0.09; Ru -0.59 2.54 1.23; Ru -1.99 1.93 -1.05; Ta -1.81 -2.29 0.64; Ta 0.44 1.89 -2.28; Ta -2.44 0.76 1.61; Ta 0.38 -0.98 -3.03; Ta 0.67 0.83 3.07"}, "host_atoms_displaced_over_1_Å_at_the_start": {"Ru": 4}, "rise_in_the_cell's_pressure_on_insertion_GPa": 4.14, "estimated_change_at_a_relaxed_volume_eV": {"solution_energy": -0.3, "barrier": -0.1}, "at_the_top": {"neighbours": {"Ru": {"count": 8, "shortest_Å": 2.61, "mean_Å": 2.9}, "Ta": {"count": 6, "shortest_Å": 2.88, "mean_Å": 3.22}}, "charge_e": 1.41, "volume_Å³": 13.3, "moment_μB": 0.0, "atoms_near": "Ru -0.95 -2.40 -0.40; Ru 1.46 0.33 2.16; Ru -2.64 -0.34 -0.13; Ta 0.90 2.72 -0.21; Ta 1.63 0.23 -2.36; Ta -1.54 -1.43 2.04; Ru 2.84 0.74 -0.25; Ru -1.60 2.48 0.37; Ru -1.53 1.68 -1.98; Ru 0.93 -2.37 1.71; Ta 2.32 -2.23 -0.79; Ru 0.36 -2.14 -2.51"}, "moving_most_across_the_top": "Ru, 2.6 Å from the guest", "at_the_end": {"neighbours": {"Ru": {"count": 8, "shortest_Å": 2.61, "mean_Å": 2.86}, "Ta": {"count": 6, "shortest_Å": 2.8, "mean_Å": 3.22}}, "charge_e": 1.42, "volume_Å³": 13.0, "moment_μB": 0.0}, "jump_Å": 2.21, "neighbours_left_behind": 5, "other_atoms_that_moved_over_1_Å": ["Ru 2.3", "Ru 1.6", "Ru 1.4", "Ru 1.3", "Ta 1.3", "Ru 1.1", "Ru 1.0"], "band": [[0.0, 0.0], [0.1, 0.61], [0.2, 0.77], [0.5, 0.57], [0.6, 0.51], [0.6, 0.62], [1.2, 1.25], [1.8, 2.03], [2.1, 1.73], [2.1, 1.43], [2.2, 1.1]], "other_bands'_tops_eV": ["3.26 (unfinished)", "3.54 (unfinished)"], "moved_with_spin": false, "rise_in_the_cell's_pressure_from_start_to_top_GPa": 0.64}}, {"cell": 1, "took_the_site_of_a_host_atom": "Ru", "solution_energy_eV": {"r²SCAN": -0.05, "PBEsol": -0.01, "RPBE": -0.05}, "barrier_eV": {"r²SCAN": 1.86, "PBEsol": 2.05, "RPBE": 1.77}, "top_over_the_element_eV": {"r²SCAN": 1.81, "PBEsol": 2.04, "RPBE": 1.72}, "end_over_start_eV": {"r²SCAN": 0.84, "PBEsol": 0.78, "RPBE": 0.74}, "log10_of_the_hop's_rate_per_s": {"100 °C": {"r²SCAN": -12.2, "PBEsol": -14.7, "RPBE": -11.0, "spread": 3.7}, "400 °C": {"r²SCAN": -0.8, "PBEsol": -2.2, "RPBE": -0.1, "spread": 2.1}}, "in_r²SCAN": {"start's_distance_from_the_void_Å": 2.0, "at_the_start": {"neighbours": {"Ru": {"count": 10, "shortest_Å": 2.59, "mean_Å": 2.97}, "Ta": {"count": 5, "shortest_Å": 3.07, "mean_Å": 3.13}}, "charge_e": 1.53, "volume_Å³": 12.7, "moment_μB": 0.0}, "host_atoms_displaced_over_1_Å_at_the_start": {"Ru": 4}, "rise_in_the_cell's_pressure_on_insertion_GPa": 3.81, "estimated_change_at_a_relaxed_volume_eV": {"solution_energy": -0.25, "barrier": -0.23}, "at_the_top": {"neighbours": {"Ru": {"count": 9, "shortest_Å": 2.51, "mean_Å": 2.92}, "Ta": {"count": 5, "shortest_Å": 3.06, "mean_Å": 3.29}}, "charge_e": 1.49, "volume_Å³": 13.0, "moment_μB": 0.0}, "moving_most_across_the_top": "Ru, 2.6 Å from the guest", "at_the_end": {"neighbours": {"Ru": {"count": 9, "shortest_Å": 2.64, "mean_Å": 2.94}, "Ta": {"count": 6, "shortest_Å": 2.94, "mean_Å": 3.18}}, "charge_e": 1.48, "volume_Å³": 13.1, "moment_μB": 0.0}, "jump_Å": 2.45, "neighbours_left_behind": 7, "other_atoms_that_moved_over_1_Å": ["Ru 2.5", "Ru 2.4", "Ru 2.2", "Ru 1.7"], "band": [[0.0, 0.0], [0.1, 0.16], [0.5, 0.71], [0.9, 1.65], [1.3, 1.83], [1.6, 1.99], [1.8, 1.57], [2.1, 1.8], [2.3], [2.4, 1.23], [2.5, 0.94]], "other_bands'_tops_eV": ["2.09", "2.34 (unfinished)"], "moved_with_spin": false, "rise_in_the_cell's_pressure_from_start_to_top_GPa": 1.46}}, {"cell": 2, "solution_energy_eV": {"r²SCAN": -0.13, "PBEsol": -0.12, "RPBE": -0.18}, "barrier_eV": {"r²SCAN": 1.51, "PBEsol": 1.48, "RPBE": 1.43}, "top_over_the_element_eV": {"r²SCAN": 1.38, "PBEsol": 1.35, "RPBE": 1.25}, "end_over_start_eV": {"r²SCAN": 0.77, "PBEsol": 0.87, "RPBE": 0.78}, "log10_of_the_hop's_rate_per_s": {"100 °C": {"r²SCAN": -7.4, "PBEsol": -7.1, "RPBE": -6.5, "spread": 0.9}, "400 °C": {"r²SCAN": 1.9, "PBEsol": 2.1, "RPBE": 2.4, "spread": 0.5}}, "in_r²SCAN": {"start's_distance_from_the_void_Å": 0.9, "at_the_start": {"neighbours": {"Ru": {"count": 8, "shortest_Å": 2.57, "mean_Å": 2.94}, "Ta": {"count": 7, "shortest_Å": 3.0, "mean_Å": 3.21}}, "charge_e": 1.45, "volume_Å³": 13.2, "moment_μB": 0.0, "atoms_near": "Ru -1.16 -0.80 -2.15; Ru -2.11 0.01 1.52; Ru 1.03 2.30 0.67; Ru 1.37 -1.84 -1.76; Ta 2.72 0.96 -0.85; Ta -0.95 -2.81 -0.52; Ru -1.52 2.53 0.62; Ru 0.23 2.35 -1.88; Ta 2.23 -0.21 2.05; Ru 1.21 -2.82 0.76; Ta -0.53 -1.98 2.50; Ta -0.27 1.51 2.88; Ta 1.04 0.31 -3.24; Ta -3.34 -0.90 -0.43"}, "host_atoms_displaced_over_1_Å_at_the_start": {"Ru": 3, "Ta": 1}, "rise_in_the_cell's_pressure_on_insertion_GPa": 4.28, "estimated_change_at_a_relaxed_volume_eV": {"solution_energy": -0.32, "barrier": -0.02}, "at_the_top": {"neighbours": {"Ru": {"count": 9, "shortest_Å": 2.61, "mean_Å": 2.98}, "Ta": {"count": 6, "shortest_Å": 2.84, "mean_Å": 3.19}}, "charge_e": 1.43, "volume_Å³": 13.1, "moment_μB": 0.0, "atoms_near": "Ru -1.90 1.77 -0.20; Ru 0.70 0.10 2.58; Ru 0.56 2.60 -0.77; Ru -0.61 0.86 -2.63; Ta 2.48 1.10 0.86; Ru 1.62 -2.24 -0.80; Ru -2.59 -1.21 0.44; Ta -0.67 -1.99 -2.03; Ta -0.65 -2.72 0.91; Ta -0.18 2.70 1.67; Ru -2.04 0.92 2.46; Ru 2.16 -1.93 1.64; Ta -3.01 0.12 -1.67; Ru 1.40 -0.89 -3.07"}, "moving_most_across_the_top": "Ta, 2.9 Å from the guest", "at_the_end": {"neighbours": {"Ru": {"count": 10, "shortest_Å": 2.56, "mean_Å": 2.97}, "Ta": {"count": 4, "shortest_Å": 2.99, "mean_Å": 3.2}}, "charge_e": 1.53, "volume_Å³": 13.1, "moment_μB": 0.0}, "jump_Å": 2.88, "neighbours_left_behind": 8, "other_atoms_that_moved_over_1_Å": ["Ta 2.5", "Ru 1.6", "Ru 1.5", "Ru 1.4"], "band": [[0.0, 0.0], [0.3, 0.32], [0.5, 0.79], [0.9, 1.16], [1.3, 0.95], [1.4, 0.78], [1.5, 1.16], [1.6], [2.0, 0.99], [2.4, 0.76], [2.9, 0.58]], "other_bands'_tops_eV": ["1.33", "2.31", "2.47 (unfinished)", "4.39 (unfinished)"], "moved_with_spin": false, "rise_in_the_cell's_pressure_from_start_to_top_GPa": 0.17}}, {"cell": 2, "took_the_site_of_a_host_atom": "Ru", "solution_energy_eV": {"RPBE": -0.96}, "barrier_eV": {"r²SCAN": 3.18, "PBEsol": 3.22, "RPBE": 3.02}, "top_over_the_element_eV": {"r²SCAN": 2.18, "PBEsol": 2.22, "RPBE": 2.06}, "end_over_start_eV": {"r²SCAN": 2.18, "PBEsol": 2.31, "RPBE": 2.12}, "log10_of_the_hop's_rate_per_s": {"100 °C": {"r²SCAN": -30.1, "PBEsol": -30.6, "RPBE": -27.9, "spread": 2.7}, "400 °C": {"r²SCAN": -10.7, "PBEsol": -11.0, "RPBE": -9.5, "spread": 1.5}}, "in_r²SCAN": {"start's_distance_from_the_void_Å": 1.6, "at_the_start": {"neighbours": {"Ru": {"count": 12, "shortest_Å": 2.56, "mean_Å": 3.0}, "Ta": {"count": 4, "shortest_Å": 2.96, "mean_Å": 3.29}}, "charge_e": 1.55, "volume_Å³": 12.6, "moment_μB": 0.0, "atoms_near": "Ru -1.04 -2.32 0.34; Ru 1.01 -1.18 2.16; Ru 1.93 1.51 1.40; Ru -2.59 1.14 0.29; Ru -0.28 2.83 0.23; Ru 0.94 -0.01 -2.71; Ru -1.66 -0.49 2.29; Ru -1.20 1.83 -1.98; Ta 1.86 1.92 -1.28; Ru 2.95 -0.46 0.00; Ta -2.55 -0.47 -1.64; Ta 1.77 -2.29 -1.74; Ru -0.71 -2.39 -2.38; Ru 0.38 1.14 3.34"}, "host_atoms_displaced_over_1_Å_at_the_start": {"Ru": 2}, "rise_in_the_cell's_pressure_on_insertion_GPa": 3.74, "estimated_change_at_a_relaxed_volume_eV": {"solution_energy": -0.24, "barrier": -0.12}, "at_the_top": {"neighbours": {"Ru": {"count": 9, "shortest_Å": 2.61, "mean_Å": 2.83}, "Ta": {"count": 5, "shortest_Å": 3.09, "mean_Å": 3.38}}, "charge_e": 1.5, "volume_Å³": 12.8, "moment_μB": 0.0}, "moving_most_across_the_top": "Ta, 3.1 Å from the guest", "at_the_end": {"neighbours": {"Ru": {"count": 11, "shortest_Å": 2.61, "mean_Å": 2.94}, "Ta": {"count": 4, "shortest_Å": 2.97, "mean_Å": 3.22}}, "charge_e": 1.56, "volume_Å³": 12.5, "moment_μB": 0.0}, "jump_Å": 2.77, "neighbours_left_behind": 8, "other_atoms_that_moved_over_1_Å": ["Ta 2.4", "Ru 2.4", "Ru 1.1"], "band": [[0.0, 0.0], [0.1, 0.21], [0.2, -0.05], [0.1, 0.38], [0.7, 1.51], [1.6, 2.86], [2.1, 3.03], [2.2, 3.1], [2.4, 2.79], [2.7, 2.51], [2.8, 2.09]], "band's_warnings": ["neb_end_point"], "other_bands'_tops_eV": ["3.79 (unfinished)", "3.96 (unfinished)"], "moved_with_spin": false, "rise_in_the_cell's_pressure_from_start_to_top_GPa": 0.84}}, {"cell": 3, "took_the_site_of_a_host_atom": "Ru", "solution_energy_eV": {"r²SCAN": -1.68, "PBEsol": -1.57}, "barrier_eV": {"r²SCAN": 2.17, "PBEsol": 2.01, "RPBE": 1.94}, "top_over_the_element_eV": {"PBEsol": 0.44}, "end_over_start_eV": {"PBEsol": 0.75, "RPBE": 0.8}, "log10_of_the_hop's_rate_per_s": {"100 °C": {"r²SCAN": -16.4, "PBEsol": -14.3, "RPBE": -13.4, "spread": 3.0}, "400 °C": {"r²SCAN": -3.1, "PBEsol": -1.9, "RPBE": -1.4, "spread": 1.7}}, "in_r²SCAN": {"start's_distance_from_the_void_Å": 3.5, "at_the_start": {"neighbours": {"Ru": {"count": 7, "shortest_Å": 2.63, "mean_Å": 2.8}, "Ta": {"count": 5, "shortest_Å": 3.1, "mean_Å": 3.23}}, "charge_e": 1.52, "volume_Å³": 13.4, "moment_μB": 0.0, "atoms_near": "Ru 0.73 1.45 2.07; Ru 2.22 -1.46 -0.42; Ru 0.11 -2.00 1.80; Ru -1.84 -1.25 -1.56; Ru -1.11 1.77 -1.74; Ru 1.30 0.63 -2.69; Ru 2.74 0.36 1.34; Ta -2.96 0.89 0.17; Ta 0.41 -2.26 -2.20; Ta -0.89 3.08 0.52; Ta -2.50 -1.75 1.27; Ta 2.80 1.46 -0.98"}, "host_atoms_displaced_over_1_Å_at_the_start": {"Ru": 11, "Ta": 3}, "rise_in_the_cell's_pressure_on_insertion_GPa": 3.6, "estimated_change_at_a_relaxed_volume_eV": {"solution_energy": -0.23, "barrier": -0.04}, "at_the_top": {"neighbours": {"Ru": {"count": 8, "shortest_Å": 2.47, "mean_Å": 2.89}, "Ta": {"count": 5, "shortest_Å": 2.96, "mean_Å": 3.27}}, "charge_e": 1.4, "volume_Å³": 13.4, "moment_μB": 0.0}, "moving_most_across_the_top": "Ru, 2.6 Å from the guest", "at_the_end": {"neighbours": {"Ru": {"count": 8, "shortest_Å": 2.54, "mean_Å": 2.92}, "Ta": {"count": 6, "shortest_Å": 2.94, "mean_Å": 3.29}}, "charge_e": 1.52, "volume_Å³": 13.4, "moment_μB": 0.0}, "jump_Å": 2.43, "neighbours_left_behind": 6, "other_atoms_that_moved_over_1_Å": ["Ru 2.6", "Ru 2.2", "Ta 1.7", "Ru 1.6", "Ru 1.0"], "band": [[0.0, 0.0], [0.1, 0.5], [0.3, 1.2], [1.1, 1.87], [1.4, 2.17], [1.9, 2.11], [2.2, 2.11], [2.3, 1.74], [2.4, 1.21], [2.3, 0.99], [2.4, 0.95]], "other_bands'_tops_eV": ["2.35", "2.42", "2.43 (unfinished)", "3.67 (unfinished)"], "moved_with_spin": false, "rise_in_the_cell's_pressure_from_start_to_top_GPa": 0.33}}, {"cell": 3, "solution_energy_eV": {"PBEsol": -0.87, "RPBE": -0.71}, "barrier_eV": {"PBEsol": 1.46, "RPBE": 1.21}, "top_over_the_element_eV": {"PBEsol": 0.58}, "end_over_start_eV": {"PBEsol": 1.11, "RPBE": 0.91}, "log10_of_the_hop's_rate_per_s": {"100 °C": {"r²SCAN": -4.2, "PBEsol": -6.8, "RPBE": -3.4, "spread": 3.4}, "400 °C": {"r²SCAN": 3.7, "PBEsol": 2.2, "RPBE": 4.1, "spread": 1.9}}, "host_settled_by_eV": {"r²SCAN": 0.26}, "in_r²SCAN": {"start's_distance_from_the_void_Å": 1.1, "at_the_start": {"neighbours": {"Ru": {"count": 9, "shortest_Å": 2.47, "mean_Å": 2.96}, "Ta": {"count": 5, "shortest_Å": 2.83, "mean_Å": 3.0}}, "charge_e": 1.29, "volume_Å³": 12.7, "moment_μB": 0.0}, "host_atoms_displaced_over_1_Å_at_the_start": {"Ru": 6}, "rise_in_the_cell's_pressure_on_insertion_GPa": 2.99, "estimated_change_at_a_relaxed_volume_eV": {"solution_energy": -0.16, "barrier": -0.14}, "at_the_top": {"neighbours": {"Ru": {"count": 8, "shortest_Å": 2.46, "mean_Å": 2.88}, "Ta": {"count": 5, "shortest_Å": 2.94, "mean_Å": 3.11}}, "charge_e": 1.37, "volume_Å³": 13.3, "moment_μB": 0.0}, "moving_most_across_the_top": "Ru, 2.7 Å from the guest", "at_the_end": {"neighbours": {"Ru": {"count": 9, "shortest_Å": 2.64, "mean_Å": 2.89}, "Ta": {"count": 4, "shortest_Å": 2.88, "mean_Å": 3.0}}, "charge_e": 1.41, "volume_Å³": 12.8, "moment_μB": 0.0}, "jump_Å": 1.97, "neighbours_left_behind": 5, "other_atoms_that_moved_over_1_Å": ["Ru 2.3", "Ru 1.2"], "band": [[0.0, 0.0], [0.2, 0.44], [0.4, 0.97], [0.6], [0.9, 0.95], [1.0, 0.79], [1.2, 0.86], [1.3, 0.63], [1.6, 0.76], [1.8, 0.88], [2.0, 0.84]], "band's_warnings": ["neb_end_point"], "other_bands'_tops_eV": ["1.37", "1.39 (unfinished)", "1.88 (unfinished)", "2.23 (unfinished)", "2.65 (unfinished)"], "moved_with_spin": false, "rise_in_the_cell's_pressure_from_start_to_top_GPa": 1.13}}], "run_times": ["a search for paths on the learned potential PET-MAD-S 1.6 (101 atoms): 5,001 s on 16 vCPUs (Intel Xeon).", "r²SCAN relaxations and elastic bands in our DFT code, for a guest in a void, 16 runs (101 atoms): 44 to 192 s each on one H100.", "searches for saddles and their ends with a learned potential, and not DFT, 7 runs (101 atoms): 4 to 50 s each on one shared H100.", "a search for paths on the learned potential PET-MAD-S 1.6, 5 runs (101 atoms): 1,176 to 2,753 s each on 4 vCPUs (AMD EPYC).", "searches for lower electronic states, and single points in r²SCAN, PBEsol and RPBE, in our DFT code, 8 runs (100 to 101 atoms): 58 to 170 s each on one H100.", "r²SCAN relaxation of an element's crystal in our DFT code (2 atoms): 12 s on 8 vCPUs (AMD EPYC).", "PBEsol relaxation of an element's crystal in our DFT code (2 atoms): 8 s on 8 vCPUs (AMD EPYC).", "RPBE relaxation of an element's crystal in our DFT code (2 atoms): 9 s on 8 vCPUs (AMD EPYC).", "searches for lower electronic states, and single points in r²SCAN, PBEsol and RPBE, in our DFT code, 2 runs (100 atoms): 44 to 48 s each on one H200."]}